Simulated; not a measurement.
{"material": "amorphous SiO₂/largely crystalline HfO₂ with an oxide layer of Sc", "family": "dipole layers between amorphous silica and largely crystalline hafnia", "design": {"dopant": "Sc", "codopant": null, "share": 50}, "added_cations_1e14_per_cm2": {"Sc": 7.26}, "method": "Learned potentials made this structure. NEP89 quenched the two films, and PET-MAD relaxed them, and then, with every mass set to 25 u, melted the middle of the stack at 5000 K, held it at 3200 K for 4.5 ps, cooled it to 1400 K in 9 ps and then to 100 K, and relaxed it. r²SCAN at 500 eV (PAW, Γ point, dipole correction) then relaxed it for up to 12 steps, towards 0.12 eV/Å. Atoms tagged 0 stayed where the potentials put them, and those tagged 2 moved as one body. The undoped stacks' and crystalline oxides' values were calculated beforehand in the DFT code, with the same PAW files. A threshold shift is the vacuum step of a blank, which is the same stack with a layer of HfO₂, less this stack's.", "check_against_measurements": "This method missed its check: for six elements, differences between mean shifts were 0.32 V off, where 0.25 was allowed and predicting no change gives 0.44. That supports a large change's direction, and not its size. The other quantities are unchecked. Measured with Sc alone, in other stacks: −0.05 V for a whole film of its oxide, with fixed charge taken out (Adachi et al., ECS Transactions 11(4), 157, 2007).", "limits": "There is no silicon channel, gate metal or fixed charge, and the layer was put at the interface by hand. The potentials have no explicit long-range electrostatics. PET-MAD's energies favour large dipoles more than r²SCAN's do, so it probably exaggerates differences between layers. The slab's free faces can set its gap. The melt's height is fixed by an assumed volume for each oxide, which the added thickness mostly repeats.", "note": "This is one small glass. Its step scatters from glass to glass by 0.6 to 1.2 V, depending on the layer, so only the mean of many is a prediction. A state's shares are as the DFT code divides it among the atoms, and another division would give other shares.", "zero_of_the_shifts": "The blank only adds HfO₂ to HfO₂, which should shift nothing, yet its vacuum step lies 0.26 ± 0.05 V from that of the stack with no layer, for an unknown cause. So the zero of these shifts is unsure by about that much, and those from the blank were mostly more negative than the measured ones. This layer's mean shift is negative from the blank and positive from the stack with no layer, so the calculation doesn't show which way it moves a threshold.", "threshold_shift_of_all_cells_V": {"mean": -0.062, "standard_error": 0.065, "cells": 127, "mean_from_the_stack_with_no_layer": 0.209}, "r2SCAN": {"vacuum_step_hafnia_less_silica_eV": -2.01, "slab_gap_eV": 3.859, "highest_filled_state_shares": {"Si": 0.01, "O": 0.93, "Hf": 0.01, "Sc": 0.05}, "lowest_empty_state_shares": {"Si": 0.0, "O": 0.36, "Hf": 0.59, "Sc": 0.04}, "threshold_shift_V": -0.012, "largest_force_left_eV_per_angstrom": 0.107, "dopants": {"Sc": {"effective_coordination_number": 4.82, "oxygen_bond_angstrom": 2.07, "share_of_its_oxygens_on_Si": 0.45, "share_of_its_oxygens_on_Hf": 0.58}}, "Si_O_Si_bridges": 38, "oxygens_on_one_Si": 20, "O_O_bonds": 0}, "structure_from_the_learned_potentials": {"cell_angstrom": [10.5, 10.5, 29.0], "elements": "Si O Si O Si O Si Si O O O Si O Si O O O Si O O O O Si O Si O O O O Si O O O O O O Si Si Si Si Si O O O O O Si O O O O O O O O O Si O O O Si Si O O O Si O Si O O Si Si O O Hf Hf O O Hf O Hf O O O O Hf Hf O Hf O Hf O O Hf O O O O O Hf O Hf O O O O Hf O O O O Hf O O Hf O O Hf Hf O O Hf O Hf Hf O Hf O O O Hf O O O Hf O O O O O O Hf Hf O Sc Sc Sc Sc Sc O O O Sc O O O O O Sc Sc O O O O", "tags": "01010000111111011111110110011001001011101000011110000010000101001101001012122112212112211222111221112121111122121111221112221212122122122212122211111111111111111111", "positions_angstrom": [[3.743, 9.258, 7.47], [5.016, 3.611, 11.286], [0.996, 9.025, 6.629], [3.682, 1.468, 10.917], [5.669, 6.847, 7.636], [3.729, 0.395, 7.684], [1.188, 6.043, 6.309], [9.689, 3.949, 6.078], [3.601, 4.571, 16.157], [1.466, 8.022, 10.76], [9.544, 7.948, 19.825], [8.636, 0.384, 9.292], [9.934, 9.225, 12.319], [1.394, 3.814, 10.974], [6.398, 7.084, 9.061], [8.07, 10.332, 13.54], [10.456, 1.253, 15.915], [7.791, 3.956, 14.084], [0.188, 4.461, 10.087], [8.877, 0.669, 10.917], [6.576, 7.48, 13.38], [1.196, 2.214, 11.306], [3.985, 4.706, 6.431], [1.523, 8.51, 19.771], [0.839, 0.779, 14.599], [5.349, 4.508, 5.505], [6.988, 3.467, 7.338], [9.368, 3.92, 13.744], [5.554, 6.109, 11.397], [10.188, 5.199, 8.743], [9.614, 4.097, 7.705], [9.959, 9.787, 18.215], [8.946, 6.193, 9.028], [3.477, 3.138, 6.669], [7.632, 2.55, 14.922], [4.702, 2.614, 8.751], [5.424, 4.789, 12.297], [6.228, 7.531, 11.787], [4.065, 2.898, 10.215], [4.295, 1.884, 7.366], [0.21, 8.451, 18.78], [2.595, 9.152, 6.321], [4.532, 5.652, 7.681], [8.241, 4.316, 5.372], [0.747, 9.041, 8.239], [2.741, 3.826, 10.045], [7.53, 6.436, 16.157], [8.404, 9.162, 9.103], [8.327, 6.18, 17.549], [8.18, 1.117, 6.334], [0.695, 7.567, 5.962], [9.844, 1.242, 8.344], [0.072, 10.287, 6.14], [0.232, 5.026, 5.492], [1.675, 0.047, 9.934], [2.716, 5.594, 5.905], [6.854, 4.629, 6.187], [5.634, 1.477, 6.554], [7.288, 1.22, 8.745], [6.856, 4.232, 12.846], [9.772, 1.103, 6.692], [9.265, 0.181, 12.461], [5.046, 8.304, 7.133], [3.22, 8.6, 8.863], [7.775, 7.579, 11.125], [7.976, 7.536, 9.485], [6.85, 6.189, 6.697], [1.762, 8.976, 9.511], [0.929, 5.877, 7.92], [10.278, 2.436, 5.894], [2.167, 0.915, 11.182], [7.044, 1.832, 7.249], [6.937, 1.307, 19.775], [2.958, 3.045, 21.615], [5.59, 1.431, 18.268], [1.709, 6.537, 23.201], [5.812, 4.792, 23.625], [2.201, 1.676, 14.739], [3.016, 10.154, 19.447], [0.563, 4.788, 23.628], [1.71, 3.039, 23.201], [5.313, 0.059, 14.133], [8.208, 3.039, 21.615], [4.141, 1.388, 19.977], [1.172, 9.667, 14.776], [9.621, 8.287, 22.097], [6.96, 3.04, 23.202], [3.547, 6.433, 17.954], [2.681, 3.059, 19.498], [0.565, 8.288, 23.622], [4.372, 8.291, 22.097], [5.487, 10.041, 21.812], [4.008, 4.78, 19.947], [5.1, 4.888, 18.078], [7.258, 0.414, 17.401], [0.565, 1.29, 23.624], [8.206, 6.543, 21.615], [9.462, 1.284, 19.878], [1.515, 4.634, 12.35], [4.145, 6.639, 14.89], [3.006, 4.793, 23.573], [7.97, 6.576, 19.441], [0.235, 6.536, 21.812], [4.145, 2.991, 18.104], [4.042, 8.221, 19.901], [0.373, 4.557, 15.793], [8.066, 10.233, 19.168], [4.052, 8.348, 16.25], [0.237, 3.04, 21.811], [2.956, 10.039, 21.614], [1.667, 1.303, 19.565], [9.622, 4.788, 22.098], [1.57, 4.953, 19.075], [6.042, 6.227, 19.147], [3.363, 2.563, 16.089], [3.319, 7.968, 13.64], [8.257, 1.293, 23.573], [1.708, 10.038, 23.198], [1.746, 5.19, 17.004], [2.159, 6.58, 15.501], [4.705, 10.095, 18.294], [9.622, 1.29, 22.097], [5.814, 1.29, 23.627], [6.958, 6.54, 23.2], [8.271, 2.989, 19.449], [3.007, 8.29, 23.572], [2.58, 6.657, 19.655], [3.006, 1.292, 23.566], [9.444, 2.801, 17.816], [8.254, 4.791, 23.57], [4.372, 4.791, 22.098], [8.987, 4.819, 19.966], [8.257, 8.29, 23.573], [8.206, 10.041, 21.616], [2.104, 8.602, 16.203], [5.486, 3.04, 21.813], [2.957, 6.54, 21.615], [5.815, 8.293, 23.624], [6.615, 3.521, 18.363], [0.233, 10.039, 21.811], [7.069, 8.51, 19.021], [4.374, 1.29, 22.096], [6.96, 10.04, 23.202], [5.486, 6.542, 21.81], [8.511, 8.144, 13.578], [0.383, 5.226, 13.801], [1.227, 8.399, 12.656], [9.522, 3.025, 15.863], [5.208, 8.087, 18.128], [0.856, 7.437, 17.626], [4.536, 5.139, 13.615], [5.337, 8.805, 11.441], [4.267, 9.639, 12.843], [5.126, 1.7, 16.234], [10.371, 1.078, 13.313], [10.349, 7.065, 13.54], [2.037, 10.048, 17.606], [7.723, 5.082, 15.268], [6.758, 0.67, 15.137], [0.32, 1.228, 18.065], [8.081, 7.784, 15.505], [2.326, 10.348, 12.41], [1.812, 2.92, 17.43], [5.858, 6.393, 16.478]]}, "structure_after_r2SCAN": {"cell_angstrom": [10.5, 10.5, 29.0], "elements": "Si O Si O Si O Si Si O O O Si O Si O O O Si O O O O Si O Si O O O O Si O O O O O O Si Si Si Si Si O O O O O Si O O O O O O O O O Si O O O Si Si O O O Si O Si O O Si Si O O Hf Hf O O Hf O Hf O O O O Hf Hf O Hf O Hf O O Hf O O O O O Hf O Hf O O O O Hf O O O O Hf O O Hf O O Hf Hf O O Hf O Hf Hf O Hf O O O Hf O O O Hf O O O O O O Hf Hf O Sc Sc Sc Sc Sc O O O Sc O O O O O Sc Sc O O O O", "tags": "01010000111111011111110110011001001011101000011110000010000101001101001012122112212112211222111221112121111122121111221112221212122122122212122211111111111111111111", "positions_angstrom": [[3.743, 9.258, 7.47], [5.06, 3.491, 11.268], [0.996, 9.025, 6.629], [3.635, 1.43, 10.896], [5.669, 6.847, 7.636], [3.729, 0.395, 7.684], [1.188, 6.043, 6.309], [9.689, 3.949, 6.078], [3.66, 4.455, 15.944], [1.503, 8.002, 10.703], [9.648, 7.888, 19.458], [8.632, 0.384, 9.252], [9.937, 9.226, 12.083], [1.436, 3.852, 10.913], [6.398, 7.084, 9.061], [8.06, 10.204, 13.349], [10.49, 1.226, 15.673], [7.931, 3.937, 13.721], [0.199, 4.515, 10.099], [8.838, 0.719, 10.84], [6.077, 7.492, 13.233], [1.147, 2.269, 11.212], [3.985, 4.706, 6.431], [1.608, 8.463, 19.419], [0.86, 0.721, 14.376], [5.349, 4.508, 5.505], [6.988, 3.467, 7.338], [9.503, 3.946, 13.38], [5.388, 6.071, 11.182], [10.188, 5.199, 8.743], [9.614, 4.097, 7.705], [10.065, 9.735, 17.858], [8.946, 6.193, 9.028], [3.477, 3.138, 6.669], [7.735, 2.481, 14.451], [4.702, 2.614, 8.751], [5.443, 4.774, 12.145], [5.996, 7.519, 11.573], [4.062, 2.858, 10.197], [4.295, 1.884, 7.366], [0.314, 8.397, 18.405], [2.595, 9.152, 6.321], [4.532, 5.652, 7.681], [8.241, 4.316, 5.372], [0.747, 9.041, 8.239], [2.771, 3.808, 9.977], [7.642, 6.324, 15.832], [8.394, 9.139, 9.121], [8.473, 6.191, 17.21], [8.18, 1.117, 6.334], [0.695, 7.567, 5.962], [9.844, 1.242, 8.344], [0.072, 10.287, 6.14], [0.232, 5.026, 5.492], [1.642, 0.068, 9.85], [2.716, 5.594, 5.905], [6.854, 4.629, 6.187], [5.634, 1.477, 6.554], [7.288, 1.22, 8.745], [6.992, 4.446, 12.553], [9.772, 1.103, 6.692], [9.251, 0.161, 12.324], [5.046, 8.304, 7.133], [3.22, 8.6, 8.863], [7.658, 7.542, 11.153], [7.975, 7.525, 9.482], [6.85, 6.189, 6.697], [1.767, 8.984, 9.485], [0.929, 5.877, 7.92], [10.278, 2.436, 5.894], [2.071, 0.956, 11.096], [7.044, 1.832, 7.249], [7.036, 1.233, 19.427], [3.021, 2.984, 21.259], [5.676, 1.361, 17.953], [1.772, 6.476, 22.846], [5.876, 4.731, 23.269], [2.231, 1.598, 14.479], [3.101, 10.09, 19.093], [0.626, 4.727, 23.272], [1.773, 2.978, 22.846], [5.325, 0.198, 13.728], [8.271, 2.978, 21.26], [4.228, 1.319, 19.643], [1.099, 9.604, 14.562], [9.684, 8.226, 21.741], [7.023, 2.979, 22.846], [3.658, 6.419, 17.611], [2.744, 2.987, 19.152], [0.628, 8.227, 23.266], [4.435, 8.23, 21.741], [5.55, 9.98, 21.456], [4.104, 4.717, 19.59], [5.159, 4.808, 17.726], [7.35, 0.344, 17.041], [0.628, 1.229, 23.268], [8.27, 6.482, 21.259], [9.546, 1.237, 19.527], [1.703, 4.659, 12.263], [4.507, 6.864, 14.44], [3.069, 4.732, 23.218], [8.055, 6.527, 19.096], [0.298, 6.475, 21.456], [4.228, 2.891, 17.796], [4.131, 8.156, 19.574], [0.472, 4.478, 15.516], [8.172, 10.17, 18.795], [4.264, 8.316, 15.953], [0.301, 2.979, 21.455], [3.019, 9.978, 21.258], [1.754, 1.214, 19.26], [9.685, 4.727, 21.742], [1.692, 4.899, 18.714], [6.143, 6.165, 18.764], [3.412, 2.48, 15.823], [3.287, 8.231, 13.502], [8.32, 1.232, 23.217], [1.772, 9.977, 22.843], [1.874, 5.215, 16.639], [2.266, 6.544, 15.122], [4.819, 10.028, 17.984], [9.686, 1.229, 21.742], [5.877, 1.229, 23.271], [7.021, 6.479, 22.844], [8.334, 2.942, 19.097], [3.07, 8.229, 23.216], [2.666, 6.615, 19.297], [3.069, 1.23, 23.211], [9.504, 2.779, 17.49], [8.317, 4.73, 23.214], [4.435, 4.73, 21.742], [9.062, 4.762, 19.623], [8.32, 8.229, 23.218], [8.269, 9.98, 21.26], [2.288, 8.529, 15.8], [5.549, 2.979, 21.457], [3.02, 6.479, 21.259], [5.878, 8.232, 23.268], [6.692, 3.463, 18.011], [0.296, 9.978, 21.456], [7.166, 8.455, 18.701], [4.437, 1.229, 21.74], [7.023, 9.979, 22.847], [5.549, 6.481, 21.454], [8.547, 8.074, 13.177], [0.494, 5.277, 13.627], [1.245, 8.428, 12.571], [9.572, 3.009, 15.551], [5.311, 8.017, 17.817], [0.982, 7.377, 17.273], [4.599, 5.084, 13.479], [5.232, 8.828, 11.126], [4.223, 9.853, 12.487], [5.218, 1.653, 15.924], [10.33, 1.068, 13.151], [10.33, 7.065, 13.274], [2.188, 9.955, 17.243], [7.899, 4.906, 15.056], [6.775, 0.676, 14.834], [0.404, 1.209, 17.754], [8.094, 7.63, 15.047], [2.192, 10.408, 12.322], [1.87, 2.767, 17.159], [5.983, 6.293, 16.116]]}, "run_times": ["melt and quench of 2 cells with the learned potential PET-MAD, 64 runs (164 atoms): 3,988 to 5,623 s each on 4 vCPUs (AMD EPYC).", "r²SCAN relaxation, 127 runs (164 atoms): 100 to 1,087 s each on 16 vCPUs (AMD EPYC, Intel Xeon).", "HSE06 single point, 4 runs (164 atoms): 388 to 533 s each on 16 vCPUs (AMD EPYC)."]}